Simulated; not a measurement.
{"formula": "YPt2In", "space_group": "P2_1/m", "property": "plasma frequency and Fermi velocity", "method": {"name": "r²SCAN", "program": "The DFT code and BoltzTraP2 26.3.1", "known_error": "In our tests on 28 metals, its plasma frequencies missed the measured ones by 13% in the median and were mostly too high, most of all in the magnets Fe and FeSn, at 1.7 and 2.6 times the measured."}, "notes": ["BoltzTraP2 interpolated the bands from 2596 irreducible k-points. The sums over the Fermi surface are at 300 K, without spin–orbit coupling. The plasma frequency is Drude's, unscreened. All electrons are taken to have one mean free path λ, which isn't calculated. Correlations that make electrons heavier are left out."], "caution": "The crystal's structure or ground state is in some doubt; see the notes after the results.", "structure": {"cell": {"a": 5.66, "b": 4.353, "c": 6.981, "beta": 110.13}, "sites": [["Y", "2e", 0.2278, 0.25, 0.4289], ["Pt", "2e", 0.6585, 0.25, 0.8225], ["Pt", "2e", 0.6697, 0.25, 0.2634], ["In", "2e", 0.1732, 0.25, 0.9107]], "relaxed_in": "r²SCAN", "starting_structure": "a calculated one from the Alexandria database"}, "values": {"plasma_frequency_eV": 4.48, "rms_fermi_velocity_1e5_m_per_s": 5.94, "resistivity_times_mean_free_path_1e-16_ohm_m2": 15.6, "lowest_plasma_frequency_eV": 2.98, "highest_plasma_frequency_eV": 6.11, "resistivity_times_mean_free_path_along_best_axis_1e-16_ohm_m2": 9.32, "resistivity_times_mean_free_path_along_worst_axis_1e-16_ohm_m2": 30.4}, "ground_state": {"method": "r²SCAN", "program": "dft", "energy_above_hull_meV_per_atom": 38, "magnetic_order": "none"}, "notes_on_the_results": {"notes": ["The plasma frequency is 6.11 eV along b, 3.76 at 9° from a and 2.98 at 9° from the normal to the ab plane, with a root mean square of 4.48. On their own k-mesh, these sums have 0.44 states per eV and atom at the Fermi level.", "The resistivity times λ is 9.32 × 10⁻¹⁶ Ω m² along b, 19.1 at 5° from a and 30.4 at 5° from the normal to the ab plane, with a harmonic mean of 15.6.", "The remaining notes are on the crystal's structure and ground state.", "The crystal lies 38 meV per atom above another structure of this formula, one from the Materials Project in space group P6_3/mmc."]}, "run_times": {"this_property": ["r²SCAN single point with band energies, 8 runs (8 atoms, 270 k-points): from 9 s (bands at 145 k-points) to 29 s (bands at 1,298 k-points) on 16 vCPUs (AMD EPYC), summing to 2.3 min.", "BoltzTraP2, band interpolation and Boltzmann transport, 4 runs (8 atoms, 6 bands): from 7 s (145 irreducible k-points) to 48 s (2,596 irreducible k-points) on 4 vCPUs (AMD EPYC), summing to 74 s.", "Together these used 42 vCPU-minutes."]}}